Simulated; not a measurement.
{"material": "amorphous SiO₂/largely crystalline HfO₂ with an oxide layer of 75% Mo and 25% Ge", "family": "dipole layers between amorphous silica and largely crystalline hafnia", "design": {"dopant": "Ge", "codopant": "Mo", "share": 75}, "added_cations_1e14_per_cm2": {"Ge": 1.81, "Mo": 5.44}, "method": "Learned potentials made this structure. NEP89 quenched the two films, and PET-MAD relaxed them, and then, with every mass set to 25 u, melted the middle of the stack at 5000 K, held it at 3200 K for 4.5 ps, cooled it to 1400 K in 9 ps and then to 100 K, and relaxed it. r²SCAN at 500 eV (PAW, Γ point, dipole correction) then relaxed it for up to 12 steps, towards 0.12 eV/Å. Atoms tagged 0 stayed where the potentials put them, and those tagged 2 moved as one body. The undoped stacks' and crystalline oxides' values were calculated beforehand in the DFT code, with the same PAW files. A threshold shift is the vacuum step of a blank, which is the same stack with a layer of HfO₂, less this stack's.", "check_against_measurements": "This method missed its check: for six elements, differences between mean shifts were 0.32 V off, where 0.25 was allowed and predicting no change gives 0.44. That supports a large change's direction, and not its size. The other quantities are unchecked. No measured shift was compared for Ge. No measured shift was compared for Mo.", "limits": "There is no silicon channel, gate metal or fixed charge, and the layer was put at the interface by hand. The potentials have no explicit long-range electrostatics. PET-MAD's energies favour large dipoles more than r²SCAN's do, so it probably exaggerates differences between layers. The slab's free faces can set its gap. The melt's height is fixed by an assumed volume for each oxide, which the added thickness mostly repeats.", "note": "This is one small glass. Its step scatters from glass to glass by 0.6 to 1.2 V, depending on the layer, so only the mean of many is a prediction. A state's shares are as the DFT code divides it among the atoms, and another division would give other shares.", "zero_of_the_shifts": "The blank only adds HfO₂ to HfO₂, which should shift nothing, yet its vacuum step lies 0.26 ± 0.05 V from that of the stack with no layer, for an unknown cause. So the zero of these shifts is unsure by about that much, and those from the blank were mostly more negative than the measured ones. This layer's mean shift is negative from the blank and positive from the stack with no layer, so the calculation doesn't show which way it moves a threshold.", "threshold_shift_of_all_cells_V": {"mean": -0.179, "standard_error": 0.084, "cells": 123, "mean_from_the_stack_with_no_layer": 0.086}, "r2SCAN": {"vacuum_step_hafnia_less_silica_eV": -1.733, "slab_gap_eV": 2.491, "highest_filled_state_shares": {"O": 0.96, "Si": 0.0, "Hf": 0.03, "Mo": 0.01, "Ge": 0.01}, "lowest_empty_state_shares": {"O": 0.37, "Si": 0.0, "Hf": 0.04, "Mo": 0.58, "Ge": 0.01}, "threshold_shift_V": 0.319, "largest_force_left_eV_per_angstrom": 0.094, "dopants": {"Ge": {"effective_coordination_number": 4.42, "oxygen_bond_angstrom": 1.805, "share_of_its_oxygens_on_Si": 0.11, "share_of_its_oxygens_on_Hf": 0.44}, "Mo": {"effective_coordination_number": 4.4, "oxygen_bond_angstrom": 1.816, "share_of_its_oxygens_on_Si": 0.1, "share_of_its_oxygens_on_Hf": 0.55}}, "Si_O_Si_bridges": 46, "oxygens_on_one_Si": 4, "O_O_bonds": 0}, "structure_from_the_learned_potentials": {"cell_angstrom": [10.5, 10.5, 30.0], "elements": "O O O O O Si Si O Si Si Si O Si Si O O O Si O Si Si O O Si Si Si O O O O O Si O O O O O O O O Si O O O Si O O O O O O O O Si O O O Si Si O Si Si Si O Si O Si O O O O O Hf O O O Hf O Hf O O O O O O O Hf O O O Hf Hf O O O O Hf O O O O O O Hf Hf O Hf O Hf O O Hf O O Hf Hf O O Hf O Hf O Hf O Hf O Hf O O Hf O Hf O O Hf O O O O O O O Hf Hf O Mo O O O O O O O O O O Mo O O O Ge Ge O Mo O Mo Mo O O O O O O Mo", "tags": "101011000000111100101101001100010011001110100001010111001011010010110110211222221212112212212221212111111112222111222112211211122212121221211211111111111111111111111111111111", "positions_angstrom": [[9.983, 7.442, 10.685], [6.463, 9.793, 5.128], [8.29, 5.95, 12.071], [7.145, 3.904, 5.509], [5.758, 5.167, 12.529], [9.327, 0.787, 8.897], [5.062, 9.721, 5.966], [4.737, 3.018, 6.052], [2.286, 0.317, 6.046], [1.471, 7.931, 7.315], [6.609, 5.971, 8.401], [3.157, 4.156, 7.782], [2.037, 5.635, 11.753], [9.642, 5.908, 11.161], [1.245, 8.122, 8.898], [3.122, 4.748, 12.589], [5.326, 6.929, 8.027], [5.747, 4.28, 6.244], [2.212, 7.13, 12.403], [3.699, 2.698, 7.242], [0.336, 8.711, 10.093], [4.72, 1.961, 11.182], [3.79, 0.089, 5.41], [4.434, 5.137, 13.484], [8.681, 3.822, 6.077], [6.807, 9.943, 8.395], [9.888, 9.939, 9.617], [4.062, 8.715, 10.844], [4.597, 8.189, 5.856], [6.177, 4.528, 7.794], [0.676, 4.201, 8.421], [3.739, 1.846, 9.888], [8.748, 3.639, 7.697], [8.982, 10.395, 5.189], [0.446, 5.295, 11.938], [6.662, 5.834, 10.012], [1.889, 9.407, 6.757], [8.011, 6.479, 7.68], [9.752, 2.196, 9.611], [7.688, 0.732, 8.872], [2.166, 4.256, 9.08], [4.516, 2.015, 8.461], [5.337, 1.601, 13.784], [9.978, 0.842, 7.405], [9.97, 1.032, 5.789], [5.452, 10.163, 7.505], [8.366, 7.775, 5.366], [2.542, 2.949, 9.974], [2.732, 6.909, 7.062], [1.395, 9.311, 11.177], [0.962, 0.732, 5.182], [0.427, 5.585, 17.533], [3.02, 0.396, 9.884], [2.912, 9.842, 11.114], [9.45, 2.54, 5.43], [2.49, 1.681, 6.919], [6.235, 7.626, 11.861], [7.912, 9.303, 5.707], [5.664, 8.906, 11.088], [6.459, 9.051, 9.683], [9.066, 6.73, 6.421], [6.731, 6.117, 11.614], [4.341, 6.862, 6.717], [4.889, 5.607, 5.812], [4.849, 0.89, 12.426], [9.337, 5.275, 5.739], [9.732, 3.694, 8.965], [5.903, 10.238, 11.979], [0.046, 7.358, 6.751], [2.331, 5.503, 10.141], [9.277, 4.846, 9.996], [7.828, 9.237, 7.341], [9.556, 9.32, 23.332], [9.296, 9.336, 21.195], [1.266, 7.606, 19.33], [0.169, 0.57, 23.053], [6.888, 7.57, 24.423], [5.736, 2.32, 24.862], [4.297, 2.318, 23.343], [2.928, 9.311, 24.805], [4.049, 2.224, 21.135], [0.484, 5.82, 24.868], [6.284, 0.463, 19.146], [5.737, 5.823, 24.862], [1.676, 2.755, 20.158], [9.269, 2.238, 21.112], [6.888, 4.07, 24.428], [2.927, 5.815, 24.816], [6.713, 9.259, 20.951], [0.17, 4.068, 23.056], [9.553, 2.32, 23.335], [3.043, 4.103, 20.768], [2.891, 0.568, 22.857], [5.416, 4.068, 23.046], [2.928, 2.31, 24.821], [4.028, 5.852, 21.342], [9.555, 5.82, 23.331], [4.233, 6.506, 14.305], [0.484, 2.317, 24.872], [6.696, 2.326, 20.97], [9.318, 2.531, 17.279], [7.885, 8.839, 13.906], [8.868, 4.635, 15.827], [8.004, 3.934, 20.679], [7.855, 7.577, 20.662], [6.891, 5.665, 20.392], [5.241, 9.211, 19.411], [5.418, 7.566, 23.037], [4.299, 5.816, 23.342], [2.894, 7.556, 22.857], [8.175, 2.324, 24.8], [5.634, 5.921, 18.734], [7.249, 3.081, 18.775], [9.616, 4.128, 19.38], [1.636, 7.565, 24.442], [1.635, 4.065, 24.448], [8.144, 4.07, 22.843], [1.634, 5.573, 20.606], [2.78, 7.419, 20.738], [8.144, 0.574, 22.843], [6.885, 0.571, 24.426], [9.371, 7.762, 19.291], [2.638, 0.657, 20.763], [8.175, 9.321, 24.793], [10.363, 2.171, 19.222], [3.607, 0.641, 18.952], [5.382, 2.264, 19.357], [2.892, 4.058, 22.864], [0.485, 9.318, 24.869], [4.301, 9.316, 23.334], [4.151, 7.425, 19.335], [1.637, 0.566, 24.444], [4.007, 9.418, 21.075], [0.172, 7.571, 23.048], [10.498, 5.983, 19.548], [5.736, 9.32, 24.856], [8.176, 5.824, 24.795], [0.922, 9.692, 18.07], [8.146, 7.568, 22.84], [6.604, 7.762, 18.947], [9.287, 5.915, 21.205], [5.414, 0.57, 23.041], [2.644, 0.129, 17.094], [7.847, 0.509, 20.672], [0.892, 6.167, 14.695], [0.217, 9.265, 19.651], [1.179, 1.76, 17.6], [3.933, 9.068, 17.25], [1.298, 0.389, 15.557], [4.537, 3.982, 14.692], [5.83, 8.388, 15.498], [3.931, 1.089, 15.84], [1.545, 9.18, 21.018], [9.326, 7.4, 16.184], [6.938, 2.651, 15.791], [9.163, 0.206, 12.43], [5.118, 2.461, 15.535], [4.499, 6.387, 16.993], [9.171, 0.345, 19.142], [4.525, 4.215, 19.366], [7.801, 3.642, 17.104], [1.593, 7.646, 13.952], [4.938, 2.777, 17.281], [4.342, 7.716, 15.844], [0.431, 2.924, 14.942], [0.065, 1.656, 15.98], [10.101, 5.923, 15.999], [0.742, 0.586, 20.191], [6.922, 5.159, 17.429], [9.183, 0.579, 15.297], [3.372, 0.138, 12.481], [0.237, 8.71, 13.766], [2.666, 8.425, 15.077], [9.243, 9.818, 13.862]]}, "structure_after_r2SCAN": {"cell_angstrom": [10.5, 10.5, 30.0], "elements": "O O O O O Si Si O Si Si Si O Si Si O O O Si O Si Si O O Si Si Si O O O O O Si O O O O O O O O Si O O O Si O O O O O O O O Si O O O Si Si O Si Si Si O Si O Si O O O O O Hf O O O Hf O Hf O O O O O O O Hf O O O Hf Hf O O O O Hf O O O O O O Hf Hf O Hf O Hf O O Hf O O Hf Hf O O Hf O Hf O Hf O Hf O Hf O O Hf O Hf O O Hf O O O O O O O Hf Hf O Mo O O O O O O O O O O Mo O O O Ge Ge O Mo O Mo Mo O O O O O O Mo", "tags": "101011000000111100101101001100010011001110100001010111001011010010110110211222221212112212212221212111111112222111222112211211122212121221211211111111111111111111111111111111", "positions_angstrom": [[9.95, 7.445, 10.66], [6.463, 9.793, 5.128], [8.282, 5.955, 12.068], [7.145, 3.904, 5.509], [5.751, 5.094, 12.472], [9.322, 0.782, 8.891], [5.062, 9.721, 5.966], [4.737, 3.018, 6.052], [2.286, 0.317, 6.046], [1.471, 7.931, 7.315], [6.609, 5.971, 8.401], [3.157, 4.156, 7.782], [2.028, 5.638, 11.709], [9.624, 5.911, 11.141], [1.255, 8.097, 8.897], [3.084, 4.673, 12.493], [5.326, 6.929, 8.027], [5.747, 4.28, 6.244], [2.248, 7.134, 12.342], [3.699, 2.698, 7.242], [0.318, 8.697, 10.061], [4.689, 1.933, 11.135], [3.79, 0.089, 5.41], [4.402, 5.019, 13.382], [8.681, 3.822, 6.077], [6.807, 9.943, 8.395], [9.881, 9.907, 9.547], [4.049, 8.677, 10.728], [4.597, 8.189, 5.856], [6.177, 4.528, 7.794], [0.676, 4.201, 8.421], [3.698, 1.831, 9.855], [8.748, 3.639, 7.697], [8.982, 10.395, 5.189], [0.437, 5.316, 11.911], [6.676, 5.818, 10.002], [1.889, 9.407, 6.757], [8.011, 6.479, 7.68], [9.754, 2.188, 9.609], [7.679, 0.73, 8.885], [2.162, 4.253, 9.067], [4.516, 2.015, 8.461], [5.403, 1.522, 13.64], [9.978, 0.842, 7.405], [9.97, 1.032, 5.789], [5.452, 10.163, 7.505], [8.366, 7.775, 5.366], [2.514, 2.939, 9.958], [2.732, 6.909, 7.062], [1.379, 9.293, 11.146], [0.962, 0.732, 5.182], [0.371, 5.334, 17.248], [2.984, 0.38, 9.837], [2.901, 9.794, 11.039], [9.45, 2.54, 5.43], [2.49, 1.681, 6.919], [6.174, 7.574, 11.845], [7.912, 9.303, 5.707], [5.65, 8.836, 11.008], [6.489, 8.974, 9.635], [9.066, 6.73, 6.421], [6.722, 6.082, 11.601], [4.341, 6.862, 6.717], [4.889, 5.607, 5.812], [4.852, 0.816, 12.314], [9.337, 5.275, 5.739], [9.734, 3.684, 8.961], [5.908, 10.187, 11.855], [0.046, 7.358, 6.751], [2.325, 5.514, 10.1], [9.268, 4.834, 9.99], [7.828, 9.237, 7.341], [9.653, 9.027, 23.035], [9.405, 9.046, 20.883], [1.374, 7.32, 19.014], [0.266, 0.277, 22.756], [6.985, 7.276, 24.126], [5.833, 2.027, 24.565], [4.394, 2.025, 23.046], [3.025, 9.018, 24.508], [4.157, 1.922, 20.839], [0.581, 5.527, 24.571], [6.384, 0.188, 18.876], [5.834, 5.53, 24.565], [1.779, 2.434, 19.904], [9.377, 1.935, 20.825], [6.986, 3.778, 24.131], [3.024, 5.522, 24.519], [6.822, 8.989, 20.677], [0.267, 3.775, 22.759], [9.651, 2.027, 23.038], [3.143, 3.806, 20.48], [2.988, 0.275, 22.56], [5.514, 3.775, 22.75], [3.025, 2.017, 24.524], [4.126, 5.559, 21.051], [9.652, 5.527, 23.034], [4.116, 6.413, 14.151], [0.582, 2.024, 24.575], [6.807, 2.053, 20.706], [9.505, 2.377, 17.022], [7.944, 9.098, 13.682], [8.919, 4.362, 15.439], [8.111, 3.648, 20.399], [7.971, 7.323, 20.375], [7.009, 5.386, 20.15], [5.334, 8.946, 19.123], [5.515, 7.273, 22.74], [4.396, 5.523, 23.045], [2.991, 7.263, 22.56], [8.272, 2.031, 24.503], [5.763, 5.642, 18.515], [7.378, 2.785, 18.497], [9.746, 3.837, 19.154], [1.734, 7.272, 24.145], [1.732, 3.772, 24.151], [8.241, 3.777, 22.546], [1.752, 5.273, 20.264], [2.881, 7.123, 20.442], [8.241, 0.281, 22.546], [6.982, 0.278, 24.129], [9.477, 7.492, 18.977], [2.736, 0.35, 20.455], [8.273, 9.028, 24.496], [10.469, 1.876, 18.953], [3.674, 0.289, 18.653], [5.495, 1.98, 19.1], [2.989, 3.765, 22.567], [0.583, 9.025, 24.572], [4.398, 9.023, 23.037], [4.261, 7.136, 19.058], [1.734, 0.273, 24.147], [4.114, 9.124, 20.793], [0.269, 7.278, 22.751], [10.59, 5.701, 19.26], [5.834, 9.027, 24.559], [8.273, 5.531, 24.498], [1.003, 9.39, 17.714], [8.244, 7.275, 22.544], [6.711, 7.486, 18.686], [9.401, 5.66, 20.917], [5.512, 0.277, 22.744], [2.745, -0.21, 16.713], [7.954, 0.226, 20.377], [1.011, 6.116, 14.574], [0.332, 8.967, 19.31], [1.342, 1.479, 17.346], [4.228, 8.857, 17.038], [1.454, 0.343, 15.171], [4.556, 3.876, 14.574], [6.073, 7.99, 15.263], [4.044, 0.891, 15.655], [1.65, 8.88, 20.707], [9.232, 7.118, 15.907], [7.0, 2.444, 15.597], [9.445, 0.162, 12.101], [5.188, 2.324, 15.363], [4.673, 6.116, 16.75], [9.255, 0.084, 18.835], [4.661, 3.942, 19.133], [7.952, 3.409, 16.843], [1.679, 7.64, 13.922], [4.989, 2.586, 17.105], [4.535, 7.499, 15.682], [0.855, 3.049, 14.882], [0.344, 1.668, 15.704], [10.095, 5.698, 15.696], [0.844, 0.264, 19.865], [7.122, 4.931, 17.225], [9.385, 0.822, 14.869], [3.388, 0.058, 12.416], [0.285, 8.66, 13.754], [2.756, 8.405, 15.096], [9.405, 9.915, 13.61]]}, "run_times": ["melt and quench of 2 cells with the learned potential PET-MAD, 64 runs (174 atoms): 3,781 to 7,024 s each on 4 vCPUs (AMD EPYC, Intel Xeon).", "r²SCAN relaxation, 128 runs (174 atoms): 132 to 1,080 s each on 16 vCPUs (AMD EPYC, Intel Xeon).", "HSE06 single point, 3 runs (174 atoms): 662 to 1,084 s each on 16 vCPUs (AMD EPYC, Intel Xeon)."]}